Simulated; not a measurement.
{"step": "NH2NH* → NH2* + NH*", "face": "Mo(111)", "about": "Part of a network of reactions for the thermal atomic layer deposition of Mo on itself. The slab was cut from the crystal at rev-vdW-DF2's lattice (a = 3.149 Å), and is 9.7 Å thick, with its lowest 50% of atoms held. In rev-vdW-DF2 its surface energy is 8% above that of the lowest face that was tried, (110). In rev-vdW-DF2's tests of this slab with Cl, CO and an adatom, a finer k-mesh than the energies' moved an energy of adsorption by up to 0.03 eV (1.5%), a wider cell (where the site was the same) by 0.010 eV (0.6%), and more held layers by 0.06 eV (3.7%), where the percentages are of those energies' mean size.", "method": "Plane-wave PAW DFT in our DFT code. rev-vdW-DF2 made the structures and vibrations, from starts that learned potentials proposed, and r²SCAN+rVV10, optB88-vdW and RPBE are single points on those structures. optB88-vdW is close kin to rev-vdW-DF2, so their agreement shows little, and RPBE has no dispersion, so it binds large fragments too weakly. A star marks what is adsorbed. Each fragment is alone in its cell on a clean face, where a film that grows is crowded and rough. Energies are electronic, with no zero-point energy unless they say so. The slab is Mo84, with its lowest 42 atoms held, in a cell of 1.20 nm² by 25 Å, with a dipole correction. Its k-mesh is 2×2 shifted for structures and 3×3 shifted for energies, which are extrapolated from a Gaussian smearing of 0.2 eV. Each energy had a search for lower electronic states. rev-vdW-DF2's also tested for a magnet, and the other methods have spin only where it found one. Wavenumbers are with the slab held still, so by the reduced mass the stretch of a bond to one of its atoms is too low, by up to about half where that atom is much the lighter. Reactants and products are each at their lowest found, and apart, from runs that aren't among those timed here. Atoms count as bonded within 1.22 times the sum of their covalent radii plus 0.1 Å, and hollows of different stacking aren't told apart.", "search": "The learned potential PET-MAD began 18 scans and 40 guesses with the bonds half made, and refined the lowest, which it also tried at 24 other places. Another learned potential climbed from 32 copies of the lowest tops. DFT tried 1 of the lowest paths, and a lower one may exist. Moves between sites and conformers are taken to be faster than the step. One calculator jumped between all these structures, which is the likely cause of any warning on its trajectory's energy.", "known_errors": ["Against 15 barriers of small molecules on Ru, Rh, Ir and NiAl, derived from measurements (three are those of functionals that match molecular beams, one of them RPBE), the mean absolute error was 0.41 eV (46% of the mean size) in rev-vdW-DF2, 0.50 (55%) in r²SCAN+rVV10, 0.35 (39%) in optB88-vdW and 0.16 (18%) in RPBE. On average rev-vdW-DF2 put the 7 from the gas 0.56 eV (77%) too low, the 5 splittings on the surface 0.29 eV (31%) too low and the 3 recombinations 0.28 eV (22%) too high. In rev-vdW-DF2, 29 differences between them of over 0.2 eV (0.87 on average) were 58% off, and 86% had the right sign. So rev-vdW-DF2 missed our pass mark (0.2 eV and 25%, with differences under 50% off and 85% right in sign). RPBE met it. Trends between faces are barely tested. No measured case had a halogen, a precursor or a large ligand, or was on Mo or a silicide.", "A random 162 steps were searched again on PET-MAD alone, about three times as hard and from another seed. In rev-vdW-DF2 its top was over 0.1 eV lower (about 14% of a typical barrier) in 24, and that much higher in 11. Only 10 of the lower ones were converged saddles that lead to the products, and those were at most 0.5 eV lower.", "As a test of the program alone, VASP made r²SCAN+rVV10 single points on the same structures for 1099 steps of smaller fragments without spin. Its barriers differed from our DFT code's by a mean 0.004 eV (0.6% of their mean size), and by at most 0.03."], "outcome": "The top is a saddle that was converged on DFT's forces, with a negative curvature along its mode. DFT relaxations from its two sides gave the structures before and after it. Those could stop at 0.05 eV/Å, so either may be a shelf and no true minimum.", "top_above_the_reactants_eV": {"rev-vdW-DF2": 0.35, "r²SCAN+rVV10": 0.44, "optB88-vdW": 0.31, "RPBE": 0.34, "range": "0.13 eV, 36% of their mean size (0.13 eV without RPBE)"}, "reaction_energy_eV": {"rev-vdW-DF2": -1.98, "r²SCAN+rVV10": -2.1, "optB88-vdW": -1.98, "RPBE": -1.81, "range": "0.29 eV, 15% of their mean size (0.12 eV without RPBE)", "signs": "agree"}, "rates": {"about": "By transition-state theory, at kT/h over the highest in free energy of the top and the two sides, with no tunnelling, diffusion or count of equivalent paths. Where two fragments meet, a constant is per site, and is to be multiplied by both coverages. The adsorbate's atoms vibrate harmonically on a rigid slab, with imaginary modes and those under 50 cm⁻¹ raised to that, which understates the entropy of what is loosely bound.", "°C": [200, 300, 400], "forward": {"rev-vdW-DF2_zero_point_change_to_the_top_eV": -0.1, "rev-vdW-DF2_prefactor_over_the_top_at_300_°C_per_s": "1.3e+13", "log10_rate_constant_per_s": {"rev-vdW-DF2": [10.4, 10.9, 11.3], "r²SCAN+rVV10": [9.4, 10.1, 10.7], "optB88-vdW": [10.8, 11.3, 11.6], "RPBE": [10.5, 11.0, 11.4], "range": [1.4, 1.2, 0.9], "range_without_RPBE": [1.4, 1.2, 0.9]}}, "backward": {"rev-vdW-DF2_zero_point_change_to_the_top_eV": 0.0, "rev-vdW-DF2_prefactor_over_the_top_at_300_°C_per_s": "7.5e+12", "log10_rate_constant_per_s": {"rev-vdW-DF2": [-11.9, -7.6, -4.5], "r²SCAN+rVV10": [-14.1, -9.4, -6.1], "optB88-vdW": [-11.5, -7.2, -4.2], "RPBE": [-10.0, -6.0, -3.2], "range": [4.1, 3.4, 2.9], "range_without_RPBE": [2.6, 2.2, 1.9]}}}, "in_rev-vdW-DF2": {"apart": {"NH2NH*": "N to 2 Mo; N to 1 Mo", "NH2*": "N to 2 Mo", "NH*": "N to 4 Mo"}, "along_the_path": {"before": {"eV_against_the_top_on_the_structures_mesh": -0.34, "parting_N1–N3_Å": 1.48, "bonded": "N to 2 Mo; N to 1 Mo"}, "top": {"eV_against_the_top_on_the_structures_mesh": 0.0, "parting_N1–N3_Å": 1.85, "bonded": "N to 2 Mo; N to 1 Mo"}, "after": {"eV_against_the_top_on_the_structures_mesh": -1.45, "parting_N1–N3_Å": 3.44, "bonded": "N to 2 Mo; N to 1 Mo"}}, "at_the_top": {"bonds_to_the_slab_Å": {"N1–Mo(s)": [2.1, 2.1], "N3–Mo(s)": [2.17]}, "own_bonds_Å": {"N1–H2": 1.03, "N3–H4": 1.03, "N3–H5": 1.03}, "bader_charge_e": -0.79, "bader_charges_e": {"N1": -0.96, "H2": 0.34, "N3": -0.9, "H4": 0.37, "H5": 0.35}, "work_function_eV": {"clean": 4.27, "with_it": 3.78}, "d_band_centre_of_the_bonded_atoms_when_clean_eV": -0.13, "largest_move_of_a_slab_atom_Å": 0.12, "wavenumbers_cm-1": "541i 89 187 327 365 468 490 640 815 855 937 1450 3300 3330 3416", "structure_Å": "N1 0.00 0.00 1.25; H2 -0.67 0.01 2.03; N3 1.14 1.36 1.80; H4 1.95 0.79 2.07; H5 0.69 1.72 2.65; Mo(s) -0.28 0.76 -0.69; Mo(s) 0.62 -1.64 0.09; Mo(s) 1.47 2.66 0.10"}}, "run_times": ["a search for a fragment's poses with the learned potential PET-MAD (89 atoms): 206 s on 16 vCPUs (Intel Xeon).", "a search for a step's saddles with the learned potential PET-MAD (89 atoms): 1,315 s on 16 vCPUs (AMD EPYC).", "rev-vdW-DF2 search for a saddle and its ends in our DFT code, with the learned potential PET-MAD choosing the steps (89 atoms): 620 s on 16 vCPUs (AMD EPYC).", "rev-vdW-DF2 relaxation of a slab in our DFT code (84 atoms): 71 s on 16 vCPUs (Intel Xeon).", "rev-vdW-DF2 single point on a slab in our DFT code, with a search for lower electronic states, 3 runs (84 to 89 atoms): 55 to 929 s each on 16 vCPUs (AMD EPYC, Intel Xeon).", "r²SCAN+rVV10 single point on a slab in our DFT code, with a search for lower electronic states, 2 runs (84 to 89 atoms): 183 to 667 s each on 16 vCPUs (AMD EPYC, Intel Xeon).", "optB88-vdW single point on a slab in our DFT code, with a search for lower electronic states, 2 runs (84 to 89 atoms): 81 to 114 s each on 16 vCPUs (Intel Xeon).", "RPBE single point on a slab in our DFT code, with a search for lower electronic states, 2 runs (84 to 89 atoms): 168 to 184 s each on 16 vCPUs (Intel Xeon).", "searches for saddles and their ends with a learned potential, and not DFT (89 atoms): 12 s on one shared H100.", "rev-vdW-DF2 force constants of an adsorbate by finite differences in our DFT code (89 atoms): 798 s on 16 vCPUs (Intel Xeon)."]}